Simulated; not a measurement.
{"formula": "NaMn2GaSe4", "space_group": "Pmn2_1", "property": "magnetic ground state among collinear orders", "method": {"name": "r²SCAN+rVV10", "program": "dft", "known_error": "On insulators without a U in our tests, it told rightly whether a magnet has a net moment or is an antiferromagnet in 124 of 135, missed measured ordered moments by 0.4 μB on average, and gave an order to 9 of 22 that really have none. Its competing phases and elements may have used any of our builds. Put on one zero, their energies agreed within 0.13 meV per atom in nine of ten, but about one magnetic run in fifty ended in another state."}, "notes": ["The moments are spins alone, and a site's is that within a sphere whose radius is about 0.4 of its atom's shortest bond.", "Without a U, the gap in r²SCAN+rVV10 of a compound with moments on an open d shell can be several times too narrow."], "caution": "Some of these results are doubtful; see the notes after them.", "values": {"magnetic_order": "antiferromagnetic", "kind_of_order_is_decided_in_this_method": true, "net_moment_μB_per_formula_unit": 0.0, "site_moments_μB": {"Mn": [4.25, -4.25]}, "list_of_orders": [{"order": "the ground state's order (spins opposed in all of the Mn–Mn pairs at 4.14 Å, all at 4.32 Å, all at 5.71 Å and none at 7.02 Å)", "energy_meV_per_magnetic_atom": -68}, {"order": "spins opposed in all of the Mn–Mn pairs at 4.14 Å, all at 4.32 Å, none at 5.71 Å and all at 7.02 Å", "energy_meV_per_magnetic_atom": -67}, {"order": "spins opposed in half of the Mn–Mn pairs at 4.14 Å, all at 4.32 Å, half at 5.71 Å and none at 7.02 Å", "energy_meV_per_magnetic_atom": -54}, {"order": "spins opposed in half of the Mn–Mn pairs at 4.14 Å, all at 4.32 Å, half at 5.71 Å and all at 7.02 Å", "energy_meV_per_magnetic_atom": -51}, {"order": "parallel spins", "energy_meV_per_magnetic_atom": 0}]}, "structure": {"cell": {"a": 8.693, "b": 7.011, "c": 6.733}, "sites": [["Na", "2a", 0, 0.1631, 0], ["Mn", "4b", 0.2466, 0.329, 0.4926], ["Ga", "2a", 0, 0.8178, 0.4896], ["Se", "2a", 0, 0.1516, 0.5781], ["Se", "2a", 0, 0.7827, 0.1335], ["Se", "4b", 0.2251, 0.6659, 0.6199]], "relaxed_in": "r²SCAN+rVV10", "starting_structure": "a calculated one from the Alexandria database"}, "ground_state": {"method": "r²SCAN+rVV10", "program": "dft", "energy_above_hull_meV_per_atom": 34}, "notes_on_the_results": {"notes": ["By their coarse meshes of k-points, the list's energies can be several meV off.", "Spins are opposed in all of the Mn–Mn pairs at 4.13 Å and in all at 4.29 Å. The spins form alternating (101) layers, 2.7 Å apart.", "This is the lowest state found from 14 collinear starts. The list's distances and energies, per Mn, are from rougher runs with fewer k-points, on the structure relaxed from parallel spins. With the two compared states relaxed and with the full k-points, this state lies 72 meV per Mn below parallel spins. The list leaves out further states, from −41 up."]}}